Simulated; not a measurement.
{"formula": "NaIO4", "space_group": "I4_1/a", "property": "spin–orbit splittings at the band edges", "method": {"name": "r²SCAN with spin–orbit coupling", "program": "dft", "known_error": "In our tests on 11 semiconductors with no atom heavier than tellurium, r²SCAN's split-off energies were typically 5% under the measured ones (in Carrier and Wei, arXiv:cond-mat/0403409), while its gaps are usually too narrow, and its spin splittings have had only one test against measurement (Sakano et al., arXiv:1205.3005)."}, "notes": ["The bands, and so the gap, were made self-consistent with spin–orbit coupling, with no atom moved.", "The crystal has an inversion, which with time reversal keeps every level twofold, so no band's spins are split.", "Coordinates of k are in the reciprocal axes of the conventional cell.", "The remaining notes are on the crystal's structure and ground state.", "The gap in r²SCAN is typically 20 to 30% too narrow, by our tests."], "values": {"r²SCAN_gap_without_the_coupling_eV": 2.66, "r²SCAN_gap_with_the_coupling_eV": 2.66, "valence_top_at": "zone-boundary point k = (0, 0, 1)", "conduction_bottom_at": "Γ", "valence_spin_splitting_meV": 0, "valence_spin_splitting_coefficient_α_eV_Å": 0, "conduction_spin_splitting_meV": 0, "conduction_spin_splitting_coefficient_α_eV_Å": 0}, "structure": {"origin_choice": 2, "cell": {"a": 5.32, "c": 11.828}, "sites": [["Na", "4a", 0, 0.25, 0.125], ["I", "4b", 0, 0.25, 0.625], ["O", "16f", 0.1519, 0.0138, 0.7066]], "relaxed_in": "r²SCAN", "starting_structure": "a measured one from the Crystallography Open Database"}, "ground_state": {"method": "r²SCAN", "program": "dft", "energy_above_hull_meV_per_atom": 111, "magnetic_order": "none"}, "notes_on_the_results": {"notes": ["Without the coupling, neither edge is a threefold level that lies clear of the other bands, so no split-off energy is given."]}, "run_times": {"this_property": ["r²SCAN+SOC single point with band energies (12 atoms, 75 k-points, with a search for the band edges over many further k-points): 15 s on 16 vCPUs (AMD EPYC)."]}}